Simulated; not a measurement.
{"formula": "NpS2Br2", "space_group": "C2/m", "property": "effective masses", "method": {"name": "r²SCAN+rVV10 without spin–orbit coupling or phonons, as the bare bands' conductivity masses, averaged over each edge's carriers at 300 K", "program": "The DFT code and BoltzTraP2 26.3.1"}, "notes": ["The layers lie in the ab plane.", "A carrier's mass is the harmonic mean over directions.", "The distance to the next band is the least at one k-point, among the states within 0.1 eV of the edge.", "The masses are averaged over magnetic domains.", "The moments are held in their order, which a real crystal may have lost at 300 K. Another order, even of nearly the same energy, can halve or double a heavy mass.", "In reality an actinide's 5f bands are much changed by spin–orbit coupling and by correlation, which are left out, so the figures for any edge that is made of them are only a rough guide.", "The remaining notes are on the crystal's structure and ground state.", "A partly filled 5f shell has several states in r²SCAN, and a calculation can end in one that is up to 0.1 eV per atom above the lowest, with another gap and another ranking of the magnetic orders.", "The ground state's moments on neptunium are the spins alone, without the orbital moments that spin–orbit coupling brings. The real moments on neptunium, and their order, may be quite different, or they may vanish.", "r²SCAN puts the filled 5f levels of neptunium too high and the empty ones too low, so the real gap may be much wider than r²SCAN's, as it was by 1.5 to 2 eV in our tests of three dioxides.", "r²SCAN+rVV10 can choose the wrong magnetic order, or give one to a crystal that really has none."], "caution": "Some of these results are doubtful; see the notes after them.", "structure": {"cell": {"a": 7.076, "b": 12.891, "c": 6.97, "beta": 112.5}, "sites": [["Np", "4g", 0, 0.145, 0], ["S", "4i", 0.1184, 0, 0.3146], ["S", "4i", 0.3085, 0, 0.1551], ["Br", "8j", 0.2415, 0.1942, 0.753]], "relaxed_in": "r²SCAN+rVV10", "starting_structure": "a calculated one from the Alexandria database"}, "values": {"electron_mass_mₑ": 18, "electron_masses_by_direction_mₑ": {"at 6° from [101]": 14, "along b": 18, "at 7° from [10−1]": 26}, "electron_mass_within_layers_mₑ": 19, "electron_density_of_states_mass_mₑ": 9.9, "effective_density_of_conduction_states_at_300_K_per_cm3": 7.9e+20, "distance_to_the_next_conduction_band_of_its_spin_eV": 0.0, "hole_mass_mₑ": 9.9, "hole_masses_by_direction_mₑ": {"along c": 4.8, "along b": 14, "normal to the bc plane": 41}, "hole_mass_within_layers_mₑ": 16, "hole_density_of_states_mass_mₑ": 9.5, "effective_density_of_valence_states_at_300_K_per_cm3": 7.4e+20, "distance_to_the_next_valence_band_of_its_spin_eV": 0.03}, "ground_state": {"method": "r²SCAN+rVV10", "program": "dft", "energy_above_hull_meV_per_atom": 33, "magnetic_order": "antiferromagnetic"}, "notes_on_the_results": {"notes": ["The gap of these bands, 1.03 eV, is well under HSE06's, 2.04, so their edges may be other states than the real ones, or have other shapes.", "The magnetic cell is twice as large as the crystal's primitive cell. That folds the bands, so the next band can be the same one, brought from another wavevector.", "The remaining notes are on the crystal's structure and ground state.", "In its magnetic order, a distortion strains the crystal by up to 0.3% and shifts atoms by up to 0.03 Å, which is averaged out in the structure that is given."], "on_the_method": {"known_error": "We have no test on magnets or on bands as narrow as its electrons' and holes', whose masses depend strongly on the functional, and whose real carriers often hop as small polarons."}}, "run_times": {"this_property": ["r²SCAN+rVV10 single point with band energies, 4 runs (20 atoms, 80 k-points, spin-polarised): from 2.5 min to 5.5 min (both of those: bands at 320 k-points) on 16 vCPUs, summing to 16 min.", "BoltzTraP2, band interpolation and Boltzmann transport (20 atoms, 24 bands, 300 irreducible k-points): 6 s on 4 vCPUs (AMD EPYC).", "Together these used 4.3 vCPU-hours."]}}